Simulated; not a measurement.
{"formula": "Mn2RhPt", "space_group": "I4/mmm", "property": "magnetic moments under pressure", "method": {"name": "r²SCAN, from cells of slightly less and more volume with the shape and atoms relaxed, at 0 K", "program": "dft", "known_error": "In our tests of r²SCAN on three strongly magnetic metals, the net moment's fall with pressure was within 12% of the measured one in two of them, but three times too small in YFe₂, and in 29 crystals whose d ln m/d ln V was 1 or more, another meta-GGA found no magnetic order in half, and typically differed by a factor of two in the rest."}, "notes": ["r²SCAN can give V, Cr or Mn moments that are too large, or that the real metal lacks, and may then make it far too soft. In one test, on ten metals in which a third or more of the atoms were of those elements and had at least 1 μB, three bulk moduli were 24 to 43% below the measured ones, and the rest within 18%.", "The values leave out spin–orbit coupling.", "The remaining notes are on the crystal's structure and ground state.", "r²SCAN can give a metal moments that are too large, or that the real one lacks, and can choose the wrong order.", "r²SCAN's large moments on Mn made several metals' volumes over 5% too large in our tests."], "caution": "The crystal's structure or ground state is in some doubt; see the notes after the results.", "structure": {"cell": {"a": 3.955, "c": 7.262}, "sites": [["Mn", "4d", 0, 0.5, 0.25], ["Rh", "2a", 0, 0, 0], ["Pt", "2b", 0, 0, 0.5]], "relaxed_in": "r²SCAN", "starting_structure": "a calculated one from the Open Quantum Materials Database"}, "values": {"log_moment_slope_with_log_volume": 0.63, "hydrostatic_bulk_modulus_GPa": 164}, "ground_state": {"method": "r²SCAN", "program": "dft", "energy_above_hull_meV_per_atom": 2, "magnetic_order": "antiferromagnetic"}, "notes_on_the_results": {"notes": ["With 2% less and more volume (steps of 0.02 in ln V), and the shape and atoms relaxed, in the same magnetic order, the pressure changes by +3.43 and −3.12 GPa, which is a bulk modulus of 164 GPa. Each 1% of volume changes a by 0.37% and c by 0.25%.", "The integral of the spin density's size, which is 2.11 μB per atom, changes by −1.30% when squeezed and by +1.21% when stretched, so d ln m/d ln V is 0.63.", "The remaining notes are on the crystal's structure and ground state.", "The crystal's relaxation began in space group Fm-3m with 4 atoms in the primitive cell, and didn't keep that symmetry.", "Against the structure on which the magnetic orders were first compared, the lowest one's relaxation strains the crystal by up to 16.9%."]}, "run_times": {"this_property": ["r²SCAN relaxation in a fixed cell, 5 runs (8 atoms, 810 k-points, spin-polarised, 1 step): 11 to 15 s each on 16 vCPUs (AMD EPYC), summing to 63 s."]}}